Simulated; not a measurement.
{"formula": "WCl6", "space_group": "R-3", "property": "relaxed structure and ground state", "method": {"name": "MS2", "program": "VASP 6.6.1", "in_general": "The crystal is relaxed with density functional theory in VASP, a plane-wave PAW code, using MS2, a meta-GGA functional, with spin. DFT starts from a learned potential's guess (PET-MAD or PET-OMat) where that lies near the starting structure, and from the starting structure too where the guess goes far. A few collinear magnetic orders are tried wherever a moment survives, and the relaxation keeps the starting symmetry unless such an order lowers it. All this is at 0 K, for perfectly ordered crystals, without zero-point energy, spin–orbit coupling, a Hubbard U or long-range dispersion forces. VASP gives the energies, forces and stresses, and our own optimiser moves the atoms and the cell, with the stress corrected for the finite cutoff. In our tests, runs on one structure settled in states up to 0.17 eV per atom apart, and volumes were up to 8% too small."}, "values": {"volume_Å3_per_atom": 29.37, "density_g_per_cm3": 3.2, "formation_energy_eV_per_atom": -0.895, "band_gap_eV": 1.96, "least_direct_gap_eV": 2.03, "magnetic_order": "none"}, "structure": {"cell": {"a": 6.399, "c": 17.395}, "sites": [["W", "3a", 0, 0, 0], ["Cl", "18f", 0.009, 0.2965, 0.076]], "relaxed_in": "MS2", "starting_structure": "a measured one from the Crystallography Open Database", "before_relaxation": {"space_group": "R-3", "cell": {"a": 6.088, "c": 16.68}, "sites": [["W", "3a", 0, 0, 0], ["Cl", "18f", 0, 0.295, 0.08]]}}, "measured": ["Measured at an unlisted temperature: a = 6.088 Å and c = 16.680 Å (Recueil des Travaux Chimiques des Pays-Bas et de la Belgique 62, 197, 1943; COD 1537510). Cells that old were often given in kX units, and so may be 0.2% too short. The relaxed volume is 15.2% larger. In the measured cell, the relaxed fractional coordinates put every atom within 0.09 Å of its measured place."], "notes_on_the_results": {"notes": ["Relaxed WCl₆: space group R-3, 7 atoms in the primitive cell, 29.37 Å³ per atom, 3.20 g/cm³", "Neighbours: W has 6 Cl at 2.29 Å [WCl₆ octahedron]. Cl has 1 W at 2.29 Å.", "The strongest bonds, judged by their lengths, form separate WCl₆ groups, and the shortest contact between those is Cl–Cl at 3.75 Å.", "Formation energy: −0.895 eV per atom, from bcc W (space group Im-3m) and Cl₂ molecules.", "Magnetism: no moments survive from a start with parallel spins.", "Band gap (MS2): 1.96 eV, indirect, from the zone-boundary point k = (0, 0.5, 1) to Γ. The least direct gap is 2.03 eV, at the zone-boundary point k = (0, 0.5, 1). Here k is in the reciprocal axes of the conventional cell."]}, "run_times": {"this_calculation": ["VASP, MS2 single point (7 atoms, 3×3×3 k-mesh, spin-polarised, light settings): 89 s on 4 vCPUs (Intel Xeon).", "The learned potential PET-OMat, finite-difference Hessian to precondition DFT's relaxation, 2 runs (7 atoms): 10 to 11 s each on 4 vCPUs (AMD EPYC).", "VASP, MS2 relaxation (7 atoms, 3×3×3 k-mesh, 5 steps): 4.3 min on 4 vCPUs (AMD EPYC).", "VASP, MS2 relaxation (7 atoms, 100 k-points, 4 steps): 3.0 min on 16 vCPUs (AMD EPYC).", "VASP, MS2 single point with band energies (7 atoms, 4×4×4 k-mesh, bands at 94 k-points): 5.6 min on 4 vCPUs (Intel Xeon).", "Together these used 96 vCPU-minutes."]}}